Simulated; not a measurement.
{"formula": "CaTiAs", "space_group": "P4/nmm", "property": "magnetic moments under pressure", "method": {"name": "r²SCAN, from cells of slightly less and more volume with the shape and atoms relaxed, at 0 K", "program": "dft", "known_error": "In our tests of r²SCAN on three strongly magnetic metals, the net moment's fall with pressure was within 12% of the measured one in two of them, but three times too small in YFe₂, and in 29 crystals whose d ln m/d ln V was 1 or more, another meta-GGA found no magnetic order in half, and typically differed by a factor of two in the rest."}, "notes": ["The remaining notes are on the crystal's structure and ground state.", "r²SCAN can give a metal moments that are too large, or that the real one lacks, and can choose the wrong order."], "caution": "The crystal's structure or ground state is in some doubt; see the notes after the results.", "structure": {"origin_choice": 2, "cell": {"a": 4.035, "c": 7.775}, "sites": [["Ca", "2c", 0.25, 0.25, 0.3434], ["Ti", "2a", 0.75, 0.25, 0], ["As", "2c", 0.25, 0.25, 0.7622]], "relaxed_in": "r²SCAN", "starting_structure": "a calculated one from the Alexandria database"}, "values": {"log_moment_slope_with_log_volume": 1.88, "hydrostatic_bulk_modulus_GPa": 66.9}, "ground_state": {"method": "r²SCAN", "program": "dft", "energy_above_hull_meV_per_atom": 78, "magnetic_order": "antiferromagnetic"}, "notes_on_the_results": {"notes": ["With 2% less and more volume (steps of 0.02 in ln V), and the shape and atoms relaxed, in the same magnetic order, the pressure changes by +1.42 and −1.26 GPa, which is a bulk modulus of 66.9 GPa. Each 1% of volume changes a by 0.27% and c by 0.46%.", "The integral of the spin density's size, which is 0.32 μB per atom, changes by −3.75% when squeezed and by +3.76% when stretched, so d ln m/d ln V is 1.88.", "The remaining notes are on the crystal's structure and ground state.", "In its magnetic order, a distortion strains the crystal by up to 0.4%, which is averaged out in the structure that is given."]}, "run_times": {"this_property": ["r²SCAN relaxation in a fixed cell, 11 runs (24 atoms, 6×6×6 k-mesh, spin-polarised): from 73 s (1 step) to 11 min (4 steps) on 16 vCPUs, summing to 43 min."]}}